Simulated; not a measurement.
{"formula": "BaGe(PO4)2", "space_group": "C2/m", "property": "point defect", "of": {"defect": "Tb on Ba's site"}, "method": {"name": "HSE06 supercell at one k-point, with the atoms held where r²SCAN left them after a search in PBEsol, and corrected for its size, with the 4f electrons of Tb held in the core, as many as Tb³⁺ has", "program": "VASP 6.6.1, with our DFT code for the band gap and the permittivities, and pydefect 0.10.1 for the correction", "known_error": "This sort of defect wasn't checked systematically, but donors' levels deeper than 0.1 eV were 0.3 eV from measured ones on average, and anion vacancies' 0.5 eV; any level at which the 4f shell of Tb gains or loses an electron is missing, and so is any charge that needs one."}, "notes": ["Charges from +1 to −1 were calculated, in a supercell of 96 atoms whose images lie 10.6 Å apart. There, at one mean-value k-point, away from Γ, VASP relaxed twelve defect structures with PBEsol, and then, with r²SCAN, the best at each charge that the defect held. A relaxation stops, often at its first step in the second functional, once it is predicted to gain under 4 meV more in the first or 8 meV in the second, and that gain is counted. One that runs out of steps may have up to 50 meV left. The size correction (after Kumagai and Oba) uses a static permittivity of 7.1 to 10.5 by axis.", "The 4f electrons of Tb are held in the core, so any band edge, level or trapping that they would bring is left out.", "This Tb has its usual valence at a charge of +1, so at −1 the last electrons may be trapped on the host's atoms beside it. Only the nearest neighbours are listed, so longer bonds may be left out.", "The remaining notes are on the crystal's structure and ground state.", "The gap in r²SCAN is typically 20 to 30% too narrow, by our tests."], "caution": "Some of these results are doubtful; see the notes after them.", "structure": {"cell": {"a": 7.978, "b": 5.091, "c": 7.735, "beta": 95.07}, "sites": [["Ba", "2a", 0, 0, 0], ["Ge", "2c", 0, 0, 0.5], ["P", "4i", 0.3694, 0, 0.696], ["O", "4i", 0.2291, 0, 0.5493], ["O", "4i", 0.3174, 0, 0.8794], ["O", "8j", 0.0189, 0.253, 0.3244]], "relaxed_in": "r²SCAN", "starting_structure": "a measured one from the Crystallography Open Database"}, "values": {"host_band_gap_eV": 6.54, "stable_charges": [1, -1], "transition_levels": [{"charges": "+1/-1", "above_valence_band_eV": 4.35, "below_conduction_band_eV": 2.19}]}, "ground_state": {"method": "r²SCAN", "program": "our DFT code", "energy_above_hull_meV_per_atom": 0, "magnetic_order": "none"}, "notes_on_the_results": {"notes": ["VASP then ran HSE06 on three of the defect's structures and on the perfect cell, with the atoms held. Those are the states that were stable in r²SCAN or might become so, and the hybrid hasn't tested any other charge. The valence-band top is the perfect cell's highest level, moved by r²SCAN's step from its k-point to the true top, and the gap of 6.5 eV is HSE06's by our DFT code.", "As the Fermi level rises through the gap, the defect's charge goes from +1 to −1. (+1/−1) lies 4.35 eV above the valence-band top and 2.19 eV below the conduction-band bottom. It takes more than one electron at once (negative U), and there the charge 0 lies 0.61 eV higher.", "Counting from the valence-band top, the study from r²SCAN's energies, in the same gap, has (+1/0) at 4.31 eV; (0/−1) at 4.46 eV. That study's energy at a charge of 0 isn't plain r²SCAN's, whose self-interaction tends to spread a carrier. The trapped electron's energy is taken from its orbital, as calculated in the same structure without that carrier. Not all of that study's levels are settled.", "At a charge of +1, it has 8 O at 2.37 to 2.93 Å, where Ba had 10 O at 2.77 to 3.04 Å (of which 2 O are now 3.63 to 3.69 Å away), and lies 0.5 Å off the site. At a charge of −1, it has 7 O at 2.14 to 2.98 Å, where Ba had 10 O at 2.77 to 3.04 Å (of which 3 O are now 3.00 to 4.14 Å away), and lies 0.3 Å off the site, and 4 O atoms have moved 1.0 to 1.2 Å off their sites.", "With self-interaction taken out, the study in r²SCAN traps an electron 2.22 eV from the conduction-band bottom, at a charge of 0. Methods can differ by half an eV or more on such a carrier, even on one structure.", "HSE06 often makes so wide a gap too narrow, by a few tenths of an eV or, in the widest, by over 2 eV, so levels may lie further from one edge or both than is given, and one just inside the true gap may be missed."]}, "run_times": {"this_property": ["Our DFT code, r²SCAN single point (12 atoms, 64 k-points): 8 s on 4 vCPUs (AMD EPYC).", "Our DFT code, HSE06 single point with band energies (12 atoms, 36 k-points, bands at 2 k-points): 40 s on 16 vCPUs (AMD EPYC).", "Our DFT code, r²SCAN single point with band energies (12 atoms, 147 k-points, bands at 4 k-points): 11 s on 4 vCPUs (AMD EPYC).", "Our DFT code, r²SCAN DFPT Γ-point phonons, permittivity and Born charges with their ground state (12 atoms, 64 k-points, further k-points of its own for the field's response): 19 s on 16 vCPUs (AMD EPYC).", "pydefect, finite-size charge corrections, 17 runs: 2 to 4 s each on 4 vCPUs, summing to 44 s.", "Its runs, timed or not, include those on the perfect crystal, and the semilocal search for the defect's structures."]}}